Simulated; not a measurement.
{"formula": "Ag2CuPO4", "space_group": "P1", "property": "Seebeck coefficient against doping and temperature", "of": {"carriers": "holes"}, "method": {"name": "Boltzmann equation at a constant relaxation time, on r²SCAN's bands with spin–orbit coupling", "program": "The DFT code and BoltzTraP2 26.3.1", "known_error": "In our tests on 18 doped crystals with gaps under 1 eV in r²SCAN, it missed 76 measured coefficients by 24 μV/K in the median, and nine in ten by under 100."}, "notes": ["BoltzTraP2 interpolated the bands from 591 k-points that symmetry leaves distinct, and misses further points near the edges by about 1 meV.", "Each mass is that of one parabolic band with as many holes and the same conductivity or Seebeck coefficient. Those are of the holes alone, and count the undoped crystal's own among them.", "The values without an axis are for grains of all orientations side by side. In so low a symmetry the axes are the conductivity's principal ones, which are found anew at each doping and temperature.", "While one sign of carrier conducts, the coefficient depends on how the relaxation time changes with energy, and not on its length. The second set of values has scattering in proportion to the density of states, which in doped crystals missed measurements by more, nearly always falling short, and sometimes had the wrong sign.", "Doping only moves the Fermi level in the static crystal's bands, which is crude at 10²¹ per cm³. Phonon drag and polarons are left out, and whether the crystal can be so doped or so heated isn't calculated.", "The remaining notes are on the crystal's structure and ground state.", "r²SCAN binds monovalent Cu in oxides too weakly against divalent Cu and the metal, by about 0.1 eV for each Cu atom in our test against measurement. So it makes Cu₂O unstable against CuO and Cu, though the real one is stable.", "r²SCAN puts Cu's and Ag's filled d levels too high, so such a compound's gap is typically 0.8 to 1.5 eV too narrow, and can close."], "caution": "Some of these results are doubtful; see the notes after them.", "values": {"net_doping_per_cm3": [1e+18, 1e+19, 1e+20, 1e+21], "seebeck_coefficient_microvolt_per_K": {"300 K": [667, 470, 277, 112], "600 K": [243, 552, 364, 176], "900 K": [-270, -9, 384, 209]}, "seebeck_coefficient_with_scattering_by_density_of_states_microvolt_per_K": {"300 K": [587, 390, 205, 73], "600 K": [-440, 429, 303, 127], "900 K": [-427, -414, 209, 164]}, "seebeck_coefficient_by_axis_microvolt_per_K": {"best conducting": {"300 K": [672, 475, 282, 114], "600 K": [271, 556, 367, 178], "900 K": [-284, 3, 390, 209]}, "second": {"300 K": [667, 470, 278, 111], "600 K": [208, 548, 363, 173], "900 K": [-227, -11, 376, 206]}, "third": {"300 K": [650, 452, 261, 107], "600 K": [206, 540, 356, 173], "900 K": [-293, -49, 378, 214]}}, "conductivity_over_relaxation_time_1e18_per_ohm_m_s": {"300 K": [0.0091, 0.09, 0.89, 8.2], "600 K": [0.013, 0.079, 0.77, 7.3], "900 K": [0.23, 0.18, 0.68, 6.3]}, "conductivity_over_relaxation_time_by_axis_1e18_per_ohm_m_s": {"best conducting": {"300 K": [0.015, 0.15, 1.5, 14], "600 K": [0.023, 0.14, 1.4, 13], "900 K": [0.38, 0.3, 1.2, 11]}, "second": {"300 K": [0.0071, 0.071, 0.7, 6.4], "600 K": [0.011, 0.061, 0.6, 5.6], "900 K": [0.19, 0.15, 0.52, 4.8]}, "third": {"300 K": [0.0046, 0.046, 0.44, 3.6], "600 K": [0.0065, 0.036, 0.35, 3.2], "900 K": [0.12, 0.092, 0.31, 2.8]}}, "undoped_seebeck_coefficient_microvolt_per_K": {"600 K": -372, "900 K": -289}, "undoped_seebeck_coefficient_with_scattering_by_density_of_states_microvolt_per_K": {"600 K": -592, "900 K": -424}, "undoped_seebeck_coefficient_by_axis_microvolt_per_K": {"best conducting": {"600 K": -399, "900 K": -303}, "second": {"600 K": -309, "900 K": -248}, "third": {"600 K": -376, "900 K": -311}}, "undoped_conductivity_over_relaxation_time_1e18_per_ohm_m_s": {"600 K": 0.016, "900 K": 0.24}, "undoped_conductivity_over_relaxation_time_by_axis_1e18_per_ohm_m_s": {"best conducting": {"600 K": 0.027, "900 K": 0.4}, "second": {"600 K": 0.013, "900 K": 0.2}, "third": {"600 K": 0.0078, "900 K": 0.12}}, "undoped_carriers_of_each_sign_per_cm3": {"600 K": 4e+17, "900 K": 6.1e+18}, "fermi_level_below_the_valence_band_top_eV": {"300 K": [-0.13, -0.07, -0.01, 0.08], "600 K": [-0.32, -0.21, -0.09, 0.05], "900 K": [-0.4, -0.35, -0.19, 0.01]}, "conductivity_mass_in_electron_masses": {"300 K": [3.1, 3.1, 3.2, 3.5], "600 K": [3.6, 3.6, 3.6, 3.9], "900 K": [4.2, 4.2, 4.3, 4.5]}, "seebeck_mass_in_electron_masses": {"300 K": [3.8, 3.9, 3.9, 4.1], "600 K": [3.9, 3.9, 3.9, 3.9], "900 K": [3.6, 3.6, 3.6, 3.5]}, "highest_power_factor_over_relaxation_time_1e10_W_per_m_K2_s": {"300 K": 11, "600 K": 23, "900 K": 27}, "doping_at_that_power_factor_per_cm3": {"300 K": 7e+20, "600 K": 1e+21, "900 K": 1e+21}, "seebeck_coefficient_at_that_power_factor_microvolt_per_K": {"300 K": 139, "600 K": 176, "900 K": 209}, "gap_of_these_bands_eV": 0.65}, "structure": {"cell": {"a": 4.943, "b": 4.941, "c": 5.217, "alpha": 63.92, "beta": 63.77, "gamma": 84.57}, "sites": [["Ag", "1a", 0, 0, 0], ["Ag", "1a", 0.2493, 0.817, 0.4754], ["Cu", "1a", 0.3914, 0.6081, 0.032], ["P", "1a", 0.6972, 0.2441, 0.5153], ["O", "1a", 0.0062, 0.4254, 0.3734], ["O", "1a", 0.4409, 0.3694, 0.7192], ["O", "1a", 0.6313, 0.2416, 0.2531], ["O", "1a", 0.7284, 0.9109, 0.7309]], "relaxed_in": "r²SCAN", "starting_structure": "a calculated one from the Alexandria database"}, "ground_state": {"method": "r²SCAN", "program": "dft", "energy_above_hull_meV_per_atom": 67, "magnetic_order": "none"}, "notes_on_the_results": {"notes": ["The undoped crystal's own electrons and holes change the coefficient by 10 μV/K or more up to 10¹⁹ per cm³ at 600 K and up to 10²⁰ at 900 K, and the second set's often at heavier doping and lower temperature too. Those values, of which some even have their sign reversed, hang on the gap, and on giving electrons and holes the same relaxation time. r²SCAN usually makes a gap too narrow. HSE06 gives these bands a gap of 1.60 eV.", "The bands have a gap of 0.65 eV, against a gap of 0.68 eV without spin–orbit coupling.", "Within 0.3 eV of their top, the valence bands have maxima at a point near k = (−0.3, 0.5, 0.13) (2 valleys, in one spin–orbit branch) and at the zone-boundary point k = (0.5, −0.5, 0) (one valley, in one spin–orbit branch, 0.04 eV lower). Here k is in the reciprocal axes of the conventional cell. Valleys with a barrier of under 15 meV between them count as one. Where the coupling parts the spins, a valley that is named for a point may lie beside it.", "The undoped values hang on the gap, and the coefficient above all on the assumption that electrons and holes have the same relaxation time. At 300 K the gap is too wide for the sums to give them.", "The highest power factor is sought among the dopings of 10¹⁷ to 10²¹ per cm³ that give the coefficient the carriers' own sign, and leave the Fermi level within 0.5 eV of the gap. At 600 and 900 K it is still rising at one of those limits."]}, "run_times": {"this_property": ["r²SCAN+SOC single point with band energies, 3 runs (8 atoms, 180 k-points): from 21 s (bands at 133 k-points) to 43 s (bands at 301 k-points) on 16 vCPUs (AMD EPYC), summing to 99 s.", "BoltzTraP2, band interpolation and Boltzmann transport (8 atoms, 12 bands, 591 irreducible k-points): 15 s on 4 vCPUs (Intel Xeon).", "BoltzTraP2, band interpolation and search for valleys (8 atoms, 12 bands, 591 irreducible k-points): 8 s on 4 vCPUs (Intel Xeon).", "Together these used 28 vCPU-minutes."]}}